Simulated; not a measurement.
{"formula": "Ag3Sn2Si3P6", "space_group": "I-43m", "property": "shifts of the vibrations at Γ with pressure", "method": {"name": "harmonic modes at Γ, from force constants by perturbation theory in r²SCAN, in cells with 1% less and more volume, with the shape and atoms relaxed", "program": "The DFT code, with our own scripts for the modes and their slopes", "known_error": "In our tests on 14 insulators without moments, half of 62 measured slopes, all under 10 cm⁻¹ per GPa, were met within 0.4, and nine in ten within 1.1."}, "notes": ["A Grüneisen parameter is −d ln ν/d ln V, and a slope is that times the frequency over the bulk modulus, both at zero pressure and 0 K.", "In our tests, two codes' Grüneisen parameters differed by up to 0.15 for lines above 170 cm⁻¹, and mostly by up to 0.4 for those from 90 to 150, and none under 90 was compared. For a line near 90 cm⁻¹ that pressure softens fast, they were −5.9 and −4.4.", "Polar modes are taken at their transverse frequencies.", "The values leave out spin–orbit coupling."], "caution": "The crystal's structure or ground state is in some doubt; see the notes after the results.", "structure": {"cell": {"a": 10.407}, "sites": [["Ag", "12e", 0.1966, 0, 0], ["Sn", "8c", 0.2053, 0.2053, 0.2053], ["Si", "12d", 0.25, 0.5, 0], ["P", "24g", 0.1257, 0.1257, 0.6266]], "relaxed_in": "r²SCAN", "starting_structure": "a measured one from the Crystallography Open Database"}, "values": {"highest_mode_slope_cm-1_per_GPa": 6.2, "highest_mode_gruneisen_parameter": 1.0, "least_gruneisen_parameter_of_modes_from_50_cm-1": -0.2, "modes": [{"frequency_cm-1": 54, "symmetry": "T1", "allowed_in": "neither Raman nor infrared", "gruneisen_parameter": 3.0, "slope_cm-1_per_GPa": 2.2, "kinetic_energy_and_motion": "Ag 93%"}, {"frequency_cm-1": 58, "symmetry": "T2", "allowed_in": "Raman and infrared", "gruneisen_parameter": 2.1, "slope_cm-1_per_GPa": 1.6, "kinetic_energy_and_motion": "Ag 43%, Sn 39%"}, {"frequency_cm-1": 70, "symmetry": "E", "allowed_in": "Raman", "gruneisen_parameter": 2.0, "slope_cm-1_per_GPa": 1.9, "kinetic_energy_and_motion": "Ag 84%"}, {"frequency_cm-1": 76, "symmetry": "T1", "allowed_in": "neither Raman nor infrared", "gruneisen_parameter": 1.1, "slope_cm-1_per_GPa": 1.1, "kinetic_energy_and_motion": "Ag 68%, Sn 27%"}, {"frequency_cm-1": 94, "symmetry": "T2", "allowed_in": "Raman and infrared", "gruneisen_parameter": 2.0, "slope_cm-1_per_GPa": 2.4, "kinetic_energy_and_motion": "Ag 76%, Sn 19%"}, {"frequency_cm-1": 95, "symmetry": "T1", "allowed_in": "neither Raman nor infrared", "gruneisen_parameter": 1.4, "slope_cm-1_per_GPa": 1.7, "kinetic_energy_and_motion": "Sn 53%, Ag 35%"}, {"frequency_cm-1": 101, "symmetry": "E", "allowed_in": "Raman", "gruneisen_parameter": 1.1, "slope_cm-1_per_GPa": 1.5, "kinetic_energy_and_motion": "Sn 83%"}, {"frequency_cm-1": 104, "symmetry": "T2", "allowed_in": "Raman and infrared", "gruneisen_parameter": 2.3, "slope_cm-1_per_GPa": 3.1, "kinetic_energy_and_motion": "Ag 67%, Sn 23%"}, {"frequency_cm-1": 107, "symmetry": "A1", "allowed_in": "Raman", "gruneisen_parameter": 1.3, "slope_cm-1_per_GPa": 1.9, "kinetic_energy_and_motion": "Sn 75%, Ag 16%"}, {"frequency_cm-1": 118, "symmetry": "T2", "allowed_in": "Raman and infrared", "gruneisen_parameter": 2.3, "slope_cm-1_per_GPa": 3.5, "kinetic_energy_and_motion": "Ag 55%, Sn 33%"}, {"frequency_cm-1": 125, "symmetry": "A2", "allowed_in": "neither Raman nor infrared", "gruneisen_parameter": -0.2, "slope_cm-1_per_GPa": -0.3, "kinetic_energy_and_motion": "P 55%, Si 45%"}, {"frequency_cm-1": 139, "symmetry": "T2", "allowed_in": "Raman and infrared", "gruneisen_parameter": 1.2, "slope_cm-1_per_GPa": 2.2, "kinetic_energy_and_motion": "P 31%, Sn 29%, Si 26%"}, {"frequency_cm-1": 140, "symmetry": "A1", "allowed_in": "Raman", "gruneisen_parameter": 2.5, "slope_cm-1_per_GPa": 4.5, "kinetic_energy_and_motion": "Ag 83%, Sn 16%"}, {"frequency_cm-1": 162, "symmetry": "T1", "allowed_in": "neither Raman nor infrared", "gruneisen_parameter": 0.8, "slope_cm-1_per_GPa": 1.8, "kinetic_energy_and_motion": "P 58%, Si 39%"}, {"frequency_cm-1": 191, "symmetry": "T1", "allowed_in": "neither Raman nor infrared", "gruneisen_parameter": -0.07, "slope_cm-1_per_GPa": -0.2, "kinetic_energy_and_motion": "P 51%, Si 42%"}, {"frequency_cm-1": 206, "symmetry": "E", "allowed_in": "Raman", "gruneisen_parameter": 0.91, "slope_cm-1_per_GPa": 2.5, "kinetic_energy_and_motion": "P 61%, Si 35%"}, {"frequency_cm-1": 223, "symmetry": "T2", "allowed_in": "Raman and infrared", "gruneisen_parameter": 0.67, "slope_cm-1_per_GPa": 1.9, "kinetic_energy_and_motion": "P 58%, Si 34%"}, {"frequency_cm-1": 226, "symmetry": "T2", "allowed_in": "Raman and infrared", "gruneisen_parameter": 0.88, "slope_cm-1_per_GPa": 2.6, "kinetic_energy_and_motion": "P 65%, Si 29%"}, {"frequency_cm-1": 278, "symmetry": "T1", "allowed_in": "neither Raman nor infrared", "gruneisen_parameter": 1.14, "slope_cm-1_per_GPa": 4.2, "kinetic_energy_and_motion": "P 89%"}, {"frequency_cm-1": 287, "symmetry": "T2", "allowed_in": "Raman and infrared", "gruneisen_parameter": 1.14, "slope_cm-1_per_GPa": 4.3, "kinetic_energy_and_motion": "P 91%"}, {"frequency_cm-1": 296, "symmetry": "A1", "allowed_in": "Raman", "gruneisen_parameter": 1.58, "slope_cm-1_per_GPa": 6.1, "kinetic_energy_and_motion": "P 97%"}, {"frequency_cm-1": 297, "symmetry": "T2", "allowed_in": "Raman and infrared", "gruneisen_parameter": 0.83, "slope_cm-1_per_GPa": 3.2, "kinetic_energy_and_motion": "P 85%"}, {"frequency_cm-1": 329, "symmetry": "E", "allowed_in": "Raman", "gruneisen_parameter": 0.67, "slope_cm-1_per_GPa": 2.9, "kinetic_energy_and_motion": "P 92%"}, {"frequency_cm-1": 333, "symmetry": "T1", "allowed_in": "neither Raman nor infrared", "gruneisen_parameter": 0.86, "slope_cm-1_per_GPa": 3.8, "kinetic_energy_and_motion": "P 95%"}, {"frequency_cm-1": 348, "symmetry": "A1", "allowed_in": "Raman", "gruneisen_parameter": 0.78, "slope_cm-1_per_GPa": 3.6, "kinetic_energy_and_motion": "P 93%"}, {"frequency_cm-1": 360, "symmetry": "E", "allowed_in": "Raman", "gruneisen_parameter": 1.05, "slope_cm-1_per_GPa": 5.0, "kinetic_energy_and_motion": "P 96%"}, {"frequency_cm-1": 446, "symmetry": "E", "allowed_in": "Raman", "gruneisen_parameter": 0.99, "slope_cm-1_per_GPa": 5.8, "kinetic_energy_and_motion": "Si 59%, P 41%; stretches Si–P"}, {"frequency_cm-1": 455, "symmetry": "T2", "allowed_in": "Raman and infrared", "gruneisen_parameter": 0.97, "slope_cm-1_per_GPa": 5.8, "kinetic_energy_and_motion": "Si 63%, P 37%; stretches Si–P"}, {"frequency_cm-1": 458, "symmetry": "T1", "allowed_in": "neither Raman nor infrared", "gruneisen_parameter": 1.07, "slope_cm-1_per_GPa": 6.4, "kinetic_energy_and_motion": "Si 55%, P 45%; stretches Si–P"}, {"frequency_cm-1": 461, "symmetry": "A2", "allowed_in": "neither Raman nor infrared", "gruneisen_parameter": 0.94, "slope_cm-1_per_GPa": 5.7, "kinetic_energy_and_motion": "Si 55%, P 45%; stretches Si–P"}, {"frequency_cm-1": 465, "symmetry": "T2", "allowed_in": "Raman and infrared", "gruneisen_parameter": 0.9, "slope_cm-1_per_GPa": 5.5, "kinetic_energy_and_motion": "Si 70%, P 30%; stretches Si–P"}, {"frequency_cm-1": 471, "symmetry": "T1", "allowed_in": "neither Raman nor infrared", "gruneisen_parameter": 1.0, "slope_cm-1_per_GPa": 6.2, "kinetic_energy_and_motion": "Si 55%, P 45%; stretches Si–P"}, {"frequency_cm-1": 473, "symmetry": "T2", "allowed_in": "Raman and infrared", "gruneisen_parameter": 1.0, "slope_cm-1_per_GPa": 6.2, "kinetic_energy_and_motion": "Si 52%, P 48%; stretches Si–P"}], "bulk_modulus_GPa": 76}, "ground_state": {"method": "r²SCAN", "program": "dft", "energy_above_hull_meV_per_atom": 0, "magnetic_order": "none"}, "notes_on_the_results": {"notes": ["A separate calculation of its harmonic spectrum, by frozen waves, found no imaginary mode at its own wavevectors.", "The remaining notes are on the crystal's structure and ground state.", "In r²SCAN, a gap as narrow as this crystal's is often half the real one, or less."]}, "run_times": {"this_property": ["r²SCAN relaxation in a fixed cell, 3 runs (28 atoms, 4×4×4 k-mesh, 4 steps): 24 to 49 s each on 16 vCPUs (AMD EPYC), summing to 1.7 min.", "r²SCAN DFPT Γ-point phonons with their ground state, 4 runs (28 atoms): from 2.6 min (4×4×4 k-mesh) to 8.4 min (7×7×7 k-mesh) on 16 vCPUs (AMD EPYC), summing to 24 min.", "Together these used 6.9 vCPU-hours."]}}